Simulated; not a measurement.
{"formula": "Sr3Al2TiO8", "space_group": "P-3m1", "property": "relaxed structure and formation energy", "method": {"name": "r²SCAN", "program": "dft", "known_error": "On oxides and halides in our tests, it missed measured formation enthalpies by 0.07 eV per atom and volumes by 1% on average. Its competing phases and elements may have used any of our builds. Put on one zero, their energies agreed within 0.13 meV per atom in nine of ten, but about one magnetic run in fifty ended in another state."}, "notes": ["A learned potential took the relaxation's first steps, and DFT finished it. No distortion of lower symmetry was looked for, except any that an order of spins or orbitals brings, so the crystal may be unstable against one.", "The hull is built from a list of measured and predicted phases of these elements, in the same method. Most of those were relaxed by a learned potential and then loosely by DFT, which in a few left the potential's cell as it was.", "In our tests the cohesive energies of 22 transition metals missed by 0.4 eV per atom on average, and a compound carries its elements' errors in proportion.", "A label such as Sr1 counts that element's sites, in the structure's order.", "The formation energy is relative to fcc Sr (ferromagnetic in r²SCAN, unlike the real metal; the moments lower that metal by about 8 meV per Sr atom), fcc Al, ω-Ti (lower in r²SCAN than its usual form) and O₂ molecules.", "Our list of phases has no other structure of this formula, so none was compared.", "The gap in r²SCAN is typically 20 to 30% too narrow, by our tests."], "structure": {"cell": {"a": 5.484, "c": 7.001}, "sites": [["Sr", "1a", 0, 0, 0], ["Sr", "2d", "1/3", "2/3", 0.3465], ["Al", "2d", "1/3", "2/3", 0.7816], ["Ti", "1b", 0, 0, 0.5], ["O", "2d", "1/3", "2/3", 0.0226], ["O", "6i", 0.1656, 0.8344, 0.6677]], "relaxed_in": "r²SCAN", "before_relaxation": {"source": "a calculated one from the Alexandria database", "space_group": "P-3m1", "cell": {"a": 5.542, "c": 7.064}, "sites": [["Sr", "1a", 0, 0, 0], ["Sr", "2d", "1/3", "2/3", 0.3451], ["Al", "2d", "1/3", "2/3", 0.7811], ["Ti", "1b", 0, 0, 0.5], ["O", "2d", "1/3", "2/3", 0.0221], ["O", "6i", 0.1656, 0.8344, 0.6676]]}}, "values": {"formation_energy_eV_per_atom": -3.257, "energy_above_hull_meV_per_atom": 82, "cohesive_energy_eV_per_atom": 6.11, "band_gap_eV": 2.88, "gap_is_direct": false, "least_direct_gap_eV": 3.0, "density_g_per_cm3": 4.49, "volume_Å3_per_atom": 13.02, "magnetic_order": "none", "dimensions_of_bonding": 3, "is_polar": false, "nearest_neighbours_Å": {"Al–O": 1.69, "Ti–O": 1.96, "Sr–O": 2.27}, "neighbours": {"Sr1": "12 O (6 at 2.81 and 6 at 3.17 Å) [distorted SrO₁₂ icosahedron]", "Sr2": "10 O (1 at 2.27, 6 at 2.74 and 3 at 2.76 Å)", "Al": "4 O (1 at 1.69 and 3 at 1.78 Å) [AlO₄ tetrahedron, angles 102 to 117°]", "Ti": "6 O at 1.96 Å [TiO₆ octahedron]", "O1": "1 Al at 1.69 Å and 4 Sr (1 at 2.27 and 3 at 3.17 Å)", "O2": "1 Al at 1.78 Å, 1 Ti at 1.96 Å (Al–O–Ti 170°) and 4 Sr (2 at 2.74, 1 at 2.76 and 1 at 2.81 Å)"}, "shortest_distances_of_other_pairs_Å": {"Sr–Al": 3.05, "Sr–Ti": 3.34, "Al–Ti": 3.73, "Sr–Sr": 3.83}, "lowest_mixture_of_other_formulas": [{"formula": "Sr3Al4O9", "space_group": "P-1", "share_of_atoms": 0.571, "formation_energy_eV_per_atom": -3.296, "structure_is_by_analogy": true}, {"formula": "Sr3Ti2O7", "space_group": "I4/mmm", "share_of_atoms": 0.429, "formation_energy_eV_per_atom": -3.395, "structure_is_from": "the Materials Project"}], "energy_above_that_mixture_meV_per_atom": 82}, "notes_on_the_results": {"notes": ["Through its 12 O, Sr1 shares faces with 6 Sr and 2 Ti, edges with 6 Sr and 6 Al, and corners with 6 Sr. Through its 10 O, Sr2 shares faces with 6 Sr, 1 Al and 3 Ti, edges with 3 Al, and corners with 9 Sr and 1 Al. Through its 4 O, Al shares a face with 1 Sr, edges with 6 Sr, and corners with 1 Sr and 3 Ti. Through its 6 O, Ti shares faces with 8 Sr, and corners with 6 Al.", "No moments survive from a start with parallel spins.", "The band gap is indirect, from K to Γ. The least direct gap lies at Γ."]}, "run_times": {"relaxation_and_ground_state": ["The learned potential PET-MAD, first guess at the structure, which DFT may not use (14 atoms): 11 s on 4 vCPUs (AMD EPYC).", "r²SCAN single point, 2 runs (14 atoms): 12 s (72 k-points, spin-polarised) and 13 s (288 k-points) on 4 vCPUs (AMD EPYC).", "r²SCAN relaxation (14 atoms, 72 k-points, 4 steps): 13 s on 4 vCPUs (AMD EPYC).", "r²SCAN single point with band energies, 2 runs (14 atoms, 72 k-points): 9 s (bands at 24 k-points) and 15 s (bands at 39 k-points) on 4 vCPUs (AMD EPYC).", "Together these used 4.9 vCPU-minutes."]}}